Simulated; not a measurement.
{"formula": "SrSnWO6", "space_group": "P-31c", "property": "refractive index and optical absorption", "method": {"name": "r²SCAN by independent particles, moved to HSE06's gap, without excitons, local fields, phonons or spin–orbit coupling", "program": "dft", "known_error": "In our tests on 54 crystals with direct gaps over 1.2 eV, it missed the refractive index measured below the gap by 3% on average, while Abbe numbers were about a quarter too high, and absorption near the edge was often only half the measured."}, "notes": ["If p, d or f levels of W form a band edge, spin–orbit coupling mixes them, which can brighten a weak or forbidden transition, though not one that parity forbids, and can shrink the spread between polarisations.", "The onsets share the error of HSE06's gap. In our tests on 35 oxides of early transition metals to which it gave over 4 eV, HSE06's gap was always wider than the measured one, mostly an edge of absorption, by 1.0 eV on average.", "The remaining notes are on the crystal's structure and ground state.", "In a wide-gap oxide of Ti, V, Nb, Ta, Mo or W, the gap in r²SCAN is typically 0 to 15% below the measured edge of absorption, by our tests."], "values": {"refractive_index_at_long_wavelengths": 1.98, "electronic_permittivity": 3.93, "refractive_index_at_589_nm": 2.04, "refractive_index_at_589_nm_by_polarisation": {"across c": 2.08, "along c": 1.96}, "birefringence_at_long_wavelengths": 0.107, "birefringence_at_589_nm": 0.119, "abbe_number": 24, "onset_of_direct_absorption_at_1_per_μm_eV": 4.29, "onset_above_band_gap_eV": 0.2, "onset_of_direct_absorption_at_10_per_μm_eV": 4.85, "direct_absorption_at_589_nm_per_μm": 0, "efficiency_of_an_ideal_solar_cell_0.5_μm_thick_by_direct_absorption_percent": 0.0}, "structure": {"cell": {"a": 5.341, "c": 10.559}, "sites": [["Sr", "2b", 0, 0, 0], ["Sn", "2c", "1/3", "2/3", 0.25], ["W", "2d", "2/3", "1/3", 0.25], ["O", "12i", 0.0185, 0.3915, 0.6463]], "relaxed_in": "r²SCAN", "starting_structure": "a calculated one from the Alexandria database"}, "ground_state": {"method": "r²SCAN", "program": "dft", "energy_above_hull_meV_per_atom": 128, "magnetic_order": "none"}, "notes_on_the_results": {"notes": ["Every transition is moved up by 1.01 eV, which makes the least direct gap 4.18 eV, as in HSE06. The band gap in HSE06 is 4.09 eV, and without phonons nothing is absorbed between the two.", "The transition across r²SCAN's least direct gap, at Γ, is weak: its Kane energy 2|p|²/m is 0.14 eV, as a mean over polarisations (0.22 across c and 0.00 along c). That is summed over the 2 transitions within about 0.03 eV of the lowest. The first transition at that point whose mean Kane energy is 1 eV or more lies 0.70 eV higher.", "Some polarisation reaches 1 per μm at 4.27 eV, and at 4.59 eV all of them do, a spread of 0.32 eV. By axis, it is first reached at 4.27 eV across c and 4.59 eV along c.", "Up to 11 eV, the mean ε₂, smoothed by 0.1 eV, has peaks of 6.5 at 6.0 eV, 2.3 at 7.4 eV and 2.1 at 8.2 eV."]}, "run_times": {"this_property": ["HSE06 single point with band energies (18 atoms, 32 k-points, bands at 1 k-point): 18 s on 16 vCPUs (AMD EPYC).", "r²SCAN single point with independent-particle optics (18 atoms, 75 k-points, 150 bands, k·p interpolation between the k-points): 59 s on 4 vCPUs (AMD EPYC).", "r²SCAN single point with independent-particle optics (18 atoms, 75 k-points, 1 k-point for the optics, 49 empty bands): 15 s on 4 vCPUs (AMD EPYC).", "Together these used 9.7 vCPU-minutes."]}}